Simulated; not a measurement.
{"formula": "Ba4La3F17", "space_group": "P1", "property": "point defect", "of": {"defect": "Ba on La's site", "site": ["La", "1a", 0.3387, 0.2129, 0.9074]}, "method": {"name": "r²SCAN supercell at one k-point, searched from several starting structures in PBEsol, relaxed in VASP, given its energies by single points in our DFT code, corrected for its size, and set against HSE06's band edges", "program": "VASP 6.6.1 for the supercells' structures, with our DFT code for their energies, our DFT code for the band edges and the permittivity, and pydefect 0.10.1 for the correction", "known_error": "This sort of defect wasn't checked systematically, but donors' levels deeper than 0.1 eV were 0.4 eV from measured ones on average, and anion vacancies' 0.6 eV, and localised holes were up to 0.8 eV too deep; formation energies were 0.5 eV off for Schottky and Frenkel pairs, nearly all in halides, and a like calculation of neutral oxygen vacancies was 0.8 eV off. All those tests but the oxygen vacancies' had VASP's energies for the supercells, and not our DFT code's. The cells weren't relaxed again in our DFT code, which would usually change the energies only slightly. A capture's relaxation and emission peak are more sensitive to that."}, "notes": ["The remaining notes are on the crystal's structure and ground state.", "The gap of a halide in r²SCAN is typically 25 to 35% too narrow, by our tests."], "caution": "Some of these results are doubtful; see the notes after them.", "structure": {"cell": {"a": 9.575, "b": 9.58, "c": 9.618, "alpha": 73.19, "beta": 72.69, "gamma": 72.92}, "sites": [["Ba", "1a", 0, 0, 0], ["Ba", "1a", 0.0385, 0.6337, 0.7905], ["Ba", "1a", 0.4296, 0.8388, 0.6953], ["Ba", "1a", 0.4717, 0.473, 0.4725], ["Ba", "1a", 0.6248, 0.7884, 0.0478], ["Ba", "1a", 0.6755, 0.4254, 0.8497], ["Ba", "1a", 0.7802, 0.0441, 0.6344], ["Ba", "1a", 0.8422, 0.6804, 0.425], ["La", "1a", 0.1157, 0.2763, 0.5822], ["La", "1a", 0.1969, 0.8938, 0.3498], ["La", "1a", 0.2624, 0.5638, 0.1227], ["La", "1a", 0.3387, 0.2129, 0.9074], ["La", "1a", 0.5791, 0.1249, 0.2713], ["La", "1a", 0.9097, 0.3534, 0.1942], ["F", "1a", 0.0092, 0.5758, 0.116], ["F", "1a", 0.0648, 0.2899, 0.9604], ["F", "1a", 0.0849, 0.7787, 0.2252], ["F", "1a", 0.1178, 0.0472, 0.5296], ["F", "1a", 0.1815, 0.4914, 0.3946], ["F", "1a", 0.1888, 0.762, 0.9057], ["F", "1a", 0.2053, 0.3045, 0.1642], ["F", "1a", 0.2261, 0.0891, 0.7778], ["F", "1a", 0.2441, 0.3903, 0.6911], ["F", "1a", 0.2735, 0.992, 0.0828], ["F", "1a", 0.2805, 0.7198, 0.5664], ["F", "1a", 0.3502, 0.4618, 0.9009], ["F", "1a", 0.3792, 0.6889, 0.2481], ["F", "1a", 0.3842, 0.199, 0.4781], ["F", "1a", 0.4348, 0.9413, 0.3254], ["F", "1a", 0.4749, 0.6575, 0.9536], ["F", "1a", 0.4844, 0.3915, 0.19], ["F", "1a", 0.518, -0.0018, 0.8255], ["F", "1a", 0.541, 0.149, 0.03], ["F", "1a", 0.5613, 0.2816, 0.7122], ["F", "1a", 0.5984, 0.5975, 0.5995], ["F", "1a", 0.6526, 0.9442, 0.4826], ["F", "1a", 0.6977, 0.2483, 0.3842], ["F", "1a", 0.7101, 0.566, 0.2821], ["F", "1a", 0.7242, 0.748, 0.7438], ["F", "1a", 0.7579, 0.9072, 0.1907], ["F", "1a", 0.7814, 0.2275, 0.0888], ["F", "1a", 0.8076, 0.5287, 0.9924], ["F", "1a", 0.8703, 0.8792, 0.8751], ["F", "1a", 0.8996, 0.1917, 0.7596], ["F", "1a", 0.9351, 0.4864, 0.6631], ["F", "1a", 0.9318, 0.3595, 0.4335], ["F", "1a", 0.9867, 0.0822, 0.2741], ["F", "1a", 0.9857, 0.8138, 0.5294]], "relaxed_in": "r²SCAN", "starting_structure": "a guess, made by putting other elements into another crystal's structure, and relaxing or resizing it with learned potentials"}, "values": {"host_band_gap_eV": 8.28, "stable_charges": [0, -1], "further_charges_may_be_stable": true, "transition_levels": [{"charges": "0/-1", "above_valence_band_eV": 2.37, "below_conduction_band_eV": 5.91, "kind": "hole localised at the defect"}], "formation_energy_with_fermi_level_at_valence_band_top_eV": {"0": -0.15, "-1": 2.22}, "formation_energy_with_fermi_level_in_mid_gap_eV": -1.92, "growth_for_these_energies": {"favours_the_defect": "most", "chemical_potentials_from_elements_at_0_K_eV": {"Ba": -10.37, "La": -14.88}, "in_equilibrium_with": ["F₂ gas at 1000 K and 1 bar", "solid BaF₂ from the Materials Project"]}, "opposite_growth": {"chemical_potentials_from_elements_at_0_K_eV": {"Ba": -0.62, "La": 0.0}, "in_equilibrium_with": ["elemental La", "solid LaF₃ from the Materials Project"], "adds_to_formation_energy_eV": 5.13}, "unpaired_electrons": {"0": 1, "-1": 0}, "capture_of_a_carrier": {"charge_before": 0, "captures": "electron", "zero_phonon_line_eV": 5.91, "relaxation_energy_eV": 2.55, "mean_phonon_energy_meV": 49, "huang_rhys_factor": 52.1, "classical_barrier_to_nonradiative_capture_eV": 1.11, "emission_peak_if_radiative_eV": 3.36, "emission_width_at_300_K_eV": 0.97}}, "ground_state": {"method": "r²SCAN", "program": "our DFT code", "energy_above_hull_meV_per_atom": 0, "magnetic_order": "none"}, "notes_on_the_results": {"notes": ["Its formation energy is below zero at every Fermi level, so either the crystal takes up this defect in bulk, or a competing phase that would limit it isn't listed.", "Charges from +1 to −1 were calculated, in a supercell of 48 atoms whose images lie 9.6 Å apart. There, at one mean-value k-point, away from Γ, VASP relaxed twelve defect structures with PBEsol, and then, with r²SCAN, the best at each charge that the defect held. A relaxation stops, often at its first step in the second functional, once it is predicted to gain under 4 meV more in the first or 8 meV in the second, and that gain is counted. One that runs out of steps may have up to 50 meV left. The size correction (after Kumagai and Oba) uses a static permittivity of 13.8 to 17.8 by axis. Of three sites it is on the one that is lowest at a charge of −1, by 0.01 and 0.07 eV in PBEsol. Its other charges were started only there, and on another site its levels may differ. Of the six sites that La has, only three were calculated.", "Aligned by the mean electrostatic potential, HSE06's valence-band top lies 1.00 eV below r²SCAN's, and its conduction-band bottom 0.62 eV above r²SCAN's, whose gap is 6.66 eV with the supercell's settings. Unless it is said below, a deep level stays put while those edges move, so its depth changes by that edge's shift.", "The formation energies and levels are from single points in our DFT code with r²SCAN, at the same k-point, on the structures that VASP relaxed: the perfect cell's and the defect's at charges of +1, 0 and −1, and also as the trapped hole distorts it. The elements' energies are our DFT code's too, as the chemical potentials are. The structures, the spins, the orbitals that decide which states count and the relaxation that follows a capture are VASP's. So are r²SCAN's own gap and band edges above, and the energy by which the perfect crystal traps a carrier, which therefore compares only roughly with the energies here.", "At the level (0/−1) the hole is localised on a pair of F that were 2.74 Å apart. Its energy is taken from the orbital that it empties, in the distorted cell with that orbital filled, since r²SCAN would spread it out, and moves with the valence-band top from r²SCAN to HSE06. It isn't known whether the defect can turn positive, since no starting structure put a second hole into the first one's distortion.", "At a charge of −1, it has 9 F at 2.58 to 2.89 Å, where La had 9 F at 2.40 to 2.69 Å. At a charge of 0 the defect has the localised hole. It is shared by two F, which close from 2.74 to 2.00 Å and hold 66% and 32% of its orbital.", "At a charge of 0 the defect can capture an electron from the conduction-band bottom, which frees 5.91 eV. The atoms then move, by 5.9 amu^½ Å in mass-weighted distance, and give 2.55 eV to phonons, so the emission peaks at 3.36 eV. Of that relaxation, 0.72 eV is the correction for the cell's size, mostly for the ions' polarisation beyond it. The motion and its forces are only those within the cell. By the forces that set off that motion, the phonons' mean energy is 49 meV, and so the Huang–Rhys factor is 52. That makes the band 0.83 eV wide at half its height in the cold, and 0.97 eV at 300 K. The two states' parabolas cross 1.1 eV up, which is the classical barrier to capture without light. Any error in HSE06's gap passes into these energies. Stiff modes rule the phonons' mean energy, so the Huang–Rhys factor is a lower bound. In our tests in GaN, this method's emission peaks were 0.15 to 0.9 eV too low.", "Much of the conduction-band bottom lies on La, whose 4f levels r²SCAN misplaces, so the defect's levels are less sure than usual.", "By this method a hole also traps itself in the perfect crystal, by 1.97 eV, so no more than the rest of its depth binds it to the defect.", "With the Fermi level at the valence-band top, the formation energy is 1.29 eV at a charge of +1. By these runs that charge is never stable, and in a larger cell the defect may not keep it.", "F₂ is taken as no richer than at 1000 K and 1 bar, and all else is at 0 K. With the Fermi level less than 6.06 eV below the conduction-band bottom its energy is below zero, so it would form until it had pushed the Fermi level back.", "Only the nearest neighbours are listed, so longer bonds may be left out. HSE06 often makes so wide a gap too narrow, by a few tenths of an eV or, in the widest, by over 2 eV, so levels may lie further from one edge or both than is given, and one just inside the true gap may be missed. The edges' error also passes into the formation energies of charged states, and of those with a shallow or localised carrier."]}, "run_times": {"this_property": ["Our DFT code, r²SCAN single point (48 atoms, 12 k-points): 8 s on 16 vCPUs (AMD EPYC).", "Our DFT code, HSE06 single point with band energies (48 atoms, 8 k-points, bands at 1 k-point): 7.0 min on 32 vCPUs (Intel Xeon).", "Our DFT code, r²SCAN single point with band energies (48 atoms, 3×3×3 k-mesh, bands at 4 k-points): 21 s on 16 vCPUs (Intel Xeon).", "Our DFT code, r²SCAN DFPT Γ-point phonons, permittivity and Born charges with their ground state (48 atoms, 12 k-points, further k-points of its own for the field's response): 6.0 min on 16 vCPUs (Intel Xeon).", "pydefect, finite-size charge corrections, 19 runs: 2 to 3 s each on 4 vCPUs, summing to 48 s.", "Our DFT code, r²SCAN single point, 5 runs (48 atoms, 1 k-point): from 10 s (charged cell) to 38 s (spin-polarised) on 4 vCPUs (Intel Xeon), summing to 1.9 min.", "Our DFT code, r²SCAN single point with band energies (48 atoms, 3×3×3 k-mesh, bands at 11 k-points): 1.9 min on 4 vCPUs (Intel Xeon).", "Its runs, timed or not, include those on the perfect crystal, and any on an element, but not those behind its hull of competing phases."]}}